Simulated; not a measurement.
{"formula": "LiAuSe", "space_group": "Fddd", "property": "orbital make-up of the electronic states", "method": {"name": "r²SCAN, with Löwdin's projections of the states", "program": "our DFT code", "known_error": "In our tests on 61 crystals, our DFT code and VASP agreed within 0.05 eV on a centre and 1 point on a share nine times in ten, but another choice of orbitals often changes a share by 10 to 60% of itself, and typically moves a centre by 0.1 eV, or by 0.3 for an early metal's d and 0.7 for a metal's p."}, "notes": ["Our DFT code projects the states on free atoms' orbitals, made orthogonal by Löwdin's method, and our own script averages over energy, so counts and shares are approximate.", "A shell's centre is the mean energy of the middle 80% of its filled states, over all its element's atoms, and its marks are the means around their 10% and 90% points. Its count includes its share of the bonds, so a formally empty shell has one too.", "Energies are from the valence-band top, and states are counted down to −12 eV, or −17 for Se 4p. A shell may have gaps between its marks, so its centre is a mean and needn't be a level. Weight in a distant band can pull a mark far out, and the centre too.", "The shares of the highest filled and the lowest empty state are means over any states that are degenerate with them. Those within 0.3 eV can differ, since a flatter band nearby can outweigh that state.", "These states are calculated without spin–orbit coupling, which would split Au 5d and Se 4p.", "The remaining notes are on the crystal's structure and ground state.", "The gap in r²SCAN is typically 20 to 30% too narrow, by our tests.", "With spin–orbit coupling a gap in r²SCAN is usually too narrow, so it needn't be nearer the real one than the gap without."], "caution": "Some of these results are doubtful; see the notes after them.", "structure": {"origin_choice": 2, "cell": {"a": 9.355, "b": 9.471, "c": 11.672}, "sites": [["Li", "16g", 0.125, 0.125, 0.4684], ["Au", "16c", 0, 0, 0], ["Se", "16e", 0.4152, 0.125, 0.125]], "relaxed_in": "r²SCAN", "starting_structure": "a calculated one, made by putting other elements into a structure from the Materials Project or the Crystallography Open Database and relaxing it with the learned potential PET-OMat"}, "values": {"filled_shells": {"Au 5d": {"electrons_per_atom": 9.6, "centre_eV": -3.06, "lower_mark_eV": -4.6, "upper_mark_eV": -1.5}, "Se 4p": {"electrons_per_atom": 4.9, "centre_eV": -2.74, "lower_mark_eV": -5.3, "upper_mark_eV": -0.8}}, "shares_within_0.3_eV_of_the_valence_band_top_percent": {"Se 4p": 70, "Au 5d": 27, "the rest": 3}, "shares_within_0.3_eV_of_the_conduction_band_bottom_percent": {"Se 4p": 3, "Au 5d": 1, "the rest": 96}, "shares_of_the_highest_filled_state_percent": {"Se 4p": 72, "Au 5d": 26, "the rest": 2}, "shares_of_the_lowest_empty_state_percent": {"Se 4p": 2, "the rest": 98}}, "ground_state": {"method": "r²SCAN", "program": "our DFT code", "energy_above_hull_meV_per_atom": 14, "magnetic_order": "none"}, "notes_on_the_results": {"notes": ["The rest of the states lies in shells that aren't named, such as most elements' outer s, or in no orbital, as between the atoms. At the conduction-band bottom it is so large that the named shells are a poor description. Most metals' empty p shells aren't projected on, so their neighbours' counts and shares take in part of that weight."]}, "run_times": {"this_property": ["Our DFT code, r²SCAN single point with density of states (12 atoms, 5×5×5 k-mesh, 10×10×10 k-mesh for the density of states): 26 s on 16 vCPUs (Intel Xeon)."]}}